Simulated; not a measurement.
{"subject": "Diffusion of one Ru adatom on Si(100)-(2×1), with one H on each dimer atom", "series": ["Adatoms on Si(100)-(2×1), with one H on each dimer atom, in which the adatom changes"], "substrate": "The cell has H₂₄Si₅₆ and one adatom, in 10.87 × 10.87 Å at 90°, and is 25.8 Å high. The slab was cut from the bulk crystal, with 7 atomic layers and an H-capped back. The lowest 2 layers and their H are held. Its lattice constants are r²SCAN+rVV10's. This is the flat monohydride, whereas a wafer that was last cleaned in HF is rougher and richer in H. The clean slab was relaxed in each semilocal method, also from one random shake, which found nothing lower by over 0.02 eV.", "method": {"r²SCAN+rVV10": "Plane-wave PAW in the DFT code, with a cutoff of 510 eV (the middle of a smooth one), 2 × 2 k-points shifted off Γ, Gaussian smearing of 0.01 eV extrapolated to zero, and a dipole correction. Spin is collinear, with a free moment. Each site and saddle is converged to 0.03 eV/Å on DFT's own forces, and each saddle's DFT curvature along its path is negative or nearly zero, unless a doubt says otherwise. Forces had an SCF tolerance of 1e-6 eV an atom, which is looser than the default. Each energy had the default, and the program's search for lower electronic states.", "rev-vdW-DF2": "Converged in the same way in the same cell, with a cutoff of 510 eV. r²SCAN+rVV10's points didn't give its barriers, so it had a search of its own, from those paths.", "PBEsol": "Converged in the same way in the same cell, with a cutoff of 510 eV. r²SCAN+rVV10's points didn't give its barriers, so it had a search of its own, from those paths.", "HSE06+D3(BJ)": "Single points on r²SCAN+rVV10's structures, at 510 eV, with the search for lower electronic states. D3 has its published weights, under which its coefficients can jump along a path, so the barriers are HSE06's without it. Only each route's highest saddle was repeated.", "search": "The learned potential PET-MAD-S v1.6.0, corrected to this case's 318 r²SCAN+rVV10 points, proposed the structures. From 15 unlike places it found 22 sites and traced 30 paths between sites. Exchange with the surface's atoms isn't covered. Every energy here is DFT's, but which sites a saddle joins, and the stability of each point in other directions, rest on that corrected potential. Two uncorrected potentials also relaxed starts on and between the surface's caps. DFT tried 3 proposals of theirs, which gave no site under the lowest until then. One more round let routes stop at minima beneath the surface that lie above the lowest site, and gave no clearly lower route on the corrected potential.", "left_out": "The energies have no zero-point or thermal part, and no spin–orbit coupling. The cell is neutral, and the surface has no defects but those named."}, "known_errors": ["Against 87 measured barriers on flat faces, mostly of metals, r²SCAN+rVV10's median error is 26% (0.08 eV), more often too high than too low, which misses our mark of 20%. Between cases that share an adatom or a substrate and differ by over 0.1 eV, it has the right order in 169 of 186 pairs, with a mean error of 47% of the mean difference. The measurements have errors too, and those of different laboratories sometimes differ severalfold. Only 9 of them aren't on metals (Ge(001), Si(001), TiO2(110), graphene), and there the median error is 31% (0.09 eV), or 26% in PBEsol.", "Against 26 measured adsorption energies of metal atoms, nearly all on metals, r²SCAN+rVV10's median error is 26% (0.53 eV; always guessing the measured median gives 15%), and it binds too strongly in 21. That misses our mark of 10%.", "A harder search from other starts, begun on another potential, was made for 19 random cases of this sort (4 slower ones, on the less symmetric faces above all, had not ended, and may do worse). It changed 1 of 18 barriers by over 0.03 eV (+0.12 eV), and 3 more had a value in only one of the searches. Rearranged structures are only met by chance, and it met one over 0.1 eV below the usual search's lowest in 4 of those cases. In one its lowest site was 0.1 eV (3%) lower.", "Thicker or wider slabs of this sort weren't tried with an adatom."], "meanings": "An adsorption energy is from the clean slab and the free atom, and is negative where the atom binds. A barrier for hopping is the highest saddle on the lowest route that was found from the adatom's lowest site to a copy of it, less that site's energy. A structure counts as rearranged, and not as a site, if an atom of the slab has left its place, or if the adatom lies over 2 Å below where it would touch the slab from above (by covalent radii). Hydrogen isn't counted in that height, and at a site the hydrogens may have turned, and one may have left its atom, by up to 4.2 Å.", "doubts": ["Some of these results are doubtful; see the notes after them."], "energies_eV": {"barrier for hopping, in the easiest direction": {"r²SCAN+rVV10": 1.105, "PBEsol": 1.497, "HSE06": 0.964}, "barrier for hopping, in any other direction": {"r²SCAN+rVV10": 1.428, "HSE06": 1.354}, "adsorption energy": {"r²SCAN+rVV10": -4.531, "rev-vdW-DF2": -4.975, "PBEsol": -5.867, "HSE06+D3(BJ)": -4.167}, "adsorption energy in a structure with a surface bond to H opened": {"r²SCAN+rVV10": -2.929, "rev-vdW-DF2": -3.319}, "adsorption energy in the rearranged structure": {"r²SCAN+rVV10": -5.006}}, "not_found": ["The barrier for hopping in the easiest direction isn't given in rev-vdW-DF2, as rev-vdW-DF2's lowest route runs below the site from which it starts, by 0.46 eV on the corrected potential (though DFT converged no well as deep), so the atom may be trapped on the way. That route's top lies 1.28 eV above the site.", "PBEsol has no barrier for hopping in any other direction, as it didn't converge on a saddle at the top of the path.", "The barrier for hopping in any other direction isn't given in rev-vdW-DF2, as rev-vdW-DF2's lowest route runs below the site from which it starts, by 0.46 eV on the corrected potential (though DFT converged no well as deep), so the atom may be trapped on the way. That route's top lies 1.28 eV above the site."], "agreement_between_methods": ["The barrier for hopping spans 0.533 eV among these 3 methods, or 45% of their mean size.", "The adsorption energy spans 1.700 eV among these 4 methods, or 35% of their mean size.", "The adsorption energy in a structure with a surface bond to H opened spans 0.390 eV among these 2 methods, or 12% of their mean size.", "They agree on the sign of each energy that more than one of them gives."], "routes_in_r²SCAN+rVV10": {"barrier for hopping, in the easiest direction": "The route runs along the dimer rows. On the corrected potential the route has 1 move, of 3.8 Å, and advances by (2.7, 2.7) Å.", "barrier for hopping, in any other direction": "The route runs across the dimer rows. On the corrected potential the route has 11 moves, of 3.3, 0.5, 0.2, 1.2, 0.5, 0.4, 0.5, 1.2, 0.2, 0.5 and 3.3 Å, and advances by (5.4, -5.4) Å. A move of under 0.3 Å is the surface's own rearrangement, such as a dimer's flip."}, "sites_and_saddles_in_r²SCAN+rVV10": {"lowest site": {"nearest_neighbours_A": "2 Si at 2.37, 1 Si at 2.67, 2 Si at 2.77, 2 Si at 2.78", "height_over_the_clean_slab's_outermost_atom_A": -2.63, "most_displaced_atom_of_the_slab": "Si, by 0.10 Å", "adatom's_Bader_charge_e": -0.29, "adatom's_Hirshfeld_moment_muB": 1.28, "cell's_moment_muB": 2.0, "highest_filled_and_lowest_empty_level_at_the_sampled_k_points_from_the_vacuum_eV": {"r²SCAN+rVV10": [-4.85, -4.05], "HSE06+D3(BJ)": [-5.09, -3.6]}, "atoms_around_the_adatom_A": "Ru 0.00 0.00 0.00; Si -1.39 -1.40 -1.32; Si 1.40 1.39 -1.32; Si 0.00 0.00 -2.67; Si -2.77 0.05 0.02; Si -0.05 2.77 0.02; Si 0.06 -2.78 0.02; Si 2.78 -0.06 0.02; Si -1.83 1.83 1.25; Si 1.84 -1.84 1.25; H 1.49 -1.49 2.66; H -1.49 1.49 2.66"}, "saddle of the hop in the easiest direction": {"energy_over_the_lowest_site_eV": 1.105, "nearest_neighbours_A": "1 Si at 2.26, 2 Si at 2.32", "height_over_the_clean_slab's_outermost_atom_A": -1.66, "most_displaced_atom_of_the_slab": "H, by 0.16 Å", "adatom's_Bader_charge_e": -0.65, "adatom's_Hirshfeld_moment_muB": 1.41, "cell's_moment_muB": 2.0, "highest_filled_and_lowest_empty_level_at_the_sampled_k_points_from_the_vacuum_eV": {"r²SCAN+rVV10": [-4.62, -3.81], "HSE06+D3(BJ)": [-4.98, -3.43]}, "adatom's_rough_share_of_the_motion_along_the_path": 0.86, "atoms_around_the_adatom_A": "Ru 0.00 0.00 0.00; Si 0.00 0.00 -2.26; Si -1.50 1.55 -0.87; Si 1.50 -1.55 -0.87; Si 3.29 -0.53 0.32; Si -3.29 0.53 0.32; Si 0.56 -3.31 0.35; Si -0.56 3.31 0.35; H 2.94 -0.15 1.72; H -2.94 0.15 1.72; H 0.18 -2.94 1.75; H -0.18 2.94 1.75; Si 1.37 1.35 -3.62; Si -1.37 -1.35 -3.62"}, "saddle of the hop in another direction": {"energy_over_the_lowest_site_eV": 1.428, "nearest_neighbours_A": "1 H at 1.77, 1 H at 1.94, 1 Si at 2.29, 1 Si at 2.30, 1 Si at 2.74", "height_over_the_clean_slab's_outermost_atom_A": -1.25, "most_displaced_atom_of_the_slab": "H, by 0.91 Å, with its neighbours 1 Si at 1.60, 1 Ru at 1.94 Å", "adatom's_Hirshfeld_moment_muB": 1.3, "cell's_moment_muB": 2.0, "highest_filled_and_lowest_empty_level_at_the_sampled_k_points_from_the_vacuum_eV": {"r²SCAN+rVV10": [-4.81, -3.82], "HSE06+D3(BJ)": [-4.99, -3.52]}, "adatom's_rough_share_of_the_motion_along_the_path": 0.52, "atoms_around_the_adatom_A": "Ru 0.00 0.00 0.00; H 0.19 1.33 1.15; H -1.64 -0.51 0.89; Si -1.24 0.62 -1.82; Si -0.09 2.28 -0.28; Si -2.71 -0.30 -0.28; Si 0.37 -0.79 -2.68; Si 1.74 -2.14 -1.21; H 3.32 -0.86 1.33; Si 3.63 -1.25 -0.08; H 0.47 -3.70 1.33; Si 1.70 3.36 -1.35; Si 0.87 -4.02 -0.08"}, "rearranged structure": {"energy_over_the_lowest_site_eV": -0.475, "place": "beneath the surface", "nearest_neighbours_A": "3 Si at 2.42, 1 Si at 2.47, 1 Si at 2.69, 2 Si at 2.70, 3 Si at 2.75", "height_over_the_clean_slab's_outermost_atom_A": -5.3, "most_displaced_atom_of_the_slab": "Si, by 0.13 Å", "adatom's_Hirshfeld_moment_muB": 1.0, "cell's_moment_muB": 2.0, "highest_filled_and_lowest_empty_level_at_the_sampled_k_points_from_the_vacuum_eV": {"r²SCAN+rVV10": [-4.71, -3.94]}, "atoms_around_the_adatom_A": "Ru 0.00 0.00 0.00; Si -1.47 1.47 1.25; Si 1.40 1.38 -1.42; Si -1.39 -1.39 -1.42; Si 1.38 -1.38 1.52; Si -0.09 0.09 2.69; Si 2.70 0.01 0.06; Si -0.01 -2.70 0.06; Si -0.03 2.75 -0.11; Si -2.75 0.03 -0.11; Si -0.02 0.02 -2.75"}, "structure with a surface bond to H opened": {"found": "Apart from the search, by a relaxation that began with the atom inside such a bond. Here one Si–H bond has gone from 1.49 to 2.51 Å, with that H 1.56 Å from the adatom. Any other method relaxed this structure.", "nearest_neighbours_A": "1 H at 1.56, 1 H at 1.70, 1 Si at 2.23, 1 Si at 2.26", "height_over_the_clean_slab's_outermost_atom_A": 0.34, "most_displaced_atom_of_the_slab": "H, by 1.86 Å, with its neighbours 1 Ru at 1.56 Å", "adatom's_Hirshfeld_moment_muB": 1.08, "atoms_around_the_adatom_A": "Ru 0.00 0.00 0.00; H 0.76 1.32 0.37; H 1.61 -0.53 -0.09; Si 1.21 -0.53 -1.80; Si -0.65 1.32 -1.71; H -1.19 -3.54 -0.33; Si 0.24 -2.31 -2.97; Si -2.38 0.35 -2.96; H -3.64 -1.10 -0.34; Si -1.57 -3.17 -1.73; Si -3.27 -1.46 -1.74"}}, "in_the_other_searches": {"rev-vdW-DF2": {"lowest site": {"nearest_neighbours_A": "1 Si at 2.22, 4 Si at 2.45, 2 Si at 2.58", "size_of_the_adatom's_moment_muB": 0.0}, "saddle of the easiest hop": {"nearest_neighbours_A": "1 H at 1.60, 1 Si at 2.21, 1 Si at 2.30, 1 Si at 2.40, 1 Si at 2.57", "size_of_the_adatom's_moment_muB": 0.0}}, "PBEsol": {"lowest site": {"nearest_neighbours_A": "2 Si at 2.22, 3 Si at 2.39, 2 Si at 2.48", "size_of_the_adatom's_moment_muB": 0.0}, "saddle of the easiest hop": {"nearest_neighbours_A": "1 H at 1.68, 1 Si at 2.28, 1 Si at 2.34, 1 Si at 2.38, 1 Si at 2.54, 1 Si at 2.62", "size_of_the_adatom's_moment_muB": 0.78}}}, "clean_surface": {"band_edges_on_a_Γ_centred_2x2_mesh_from_the_vacuum_eV": {"r²SCAN+rVV10": [-5.19, -3.77], "HSE06+D3(BJ)": [-5.43, -3.59]}, "the_same_at_the_k_points_of_the_adatom's_runs,_which_can_miss_the_edges": {"r²SCAN+rVV10": [-5.24, -3.56], "HSE06+D3(BJ)": [-5.49, -3.37]}}, "free_atom": {"moment_muB": {"r²SCAN+rVV10": 4.0, "rev-vdW-DF2": 4.0, "PBEsol": 4.0, "HSE06+D3(BJ)": 4.0}}, "notes_on_the_results": {"doubts": ["The search's lowest site opens no bond of the surface's caps. A separate start, with the atom inside one of the surface's bonds to H, ended with one Si–H bond open, 1.60 eV higher in r²SCAN+rVV10. That is only a local minimum, and other such structures, which can be far lower, weren't sought.", "The search in r²SCAN+rVV10, rev-vdW-DF2 and PBEsol ended with a site or path that DFT hadn't converged and that might change a barrier.", "The search in rev-vdW-DF2 and PBEsol stopped at its limit of paths or time, with rival routes untraced, so a barrier may be too high, and the direction that is called the easiest is only the easiest that was found.", "PBEsol converged on a lower saddle than the one given, which the search's last paths don't include, so it may have missed a lower route.", "The search met a structure in which the atom has gone beneath the surface, or displaced or reacted with its atoms, and which is 0.47 eV lower in r²SCAN+rVV10, 0.17 eV lower in rev-vdW-DF2 and 0.26 eV lower in PBEsol. So any barriers are those of a metastable adatom, and the barrier to that structure, which wasn't calculated, may be lower.", "In r²SCAN+rVV10, rev-vdW-DF2 and PBEsol a path between sites that is lower than the hop leads down into a rearranged structure, on the corrected potential. It wasn't counted as a hop, so the atom may well sink or react before it hops, and no rates are given.", "At the lowest site the atom lies within the top layers, with six or more of their atoms around it, so it is no ordinary adatom.", "For the saddle of the hop in another direction, the program warned in HSE06+D3(BJ) that D3's coefficients switch near this geometry, which affects the adsorption energy.", "In PBEsol the spin differs between a site and its saddle. The barrier assumes that it changes freely, and a crossing of the two states elsewhere on the path could lie higher.", "The methods give the adatom unlike spins at its lowest site, with 1.3 μB in r²SCAN+rVV10, 0.0 μB in rev-vdW-DF2, 0.0 μB in PBEsol and 1.4 μB in HSE06+D3(BJ)."]}, "run_times": ["r²SCAN+rVV10 relaxation of a clean slab (80 atoms): 49 s on 16 vCPUs (AMD EPYC).", "search for sites and paths on the learned potential PET-MAD-S v1.6.0 (81 atoms): 3,125 s on 8 vCPUs (AMD EPYC).", "r²SCAN+rVV10 single points that steer the search in the DFT code, 81 runs (81 atoms): 38 to 223 s each on 16 vCPUs (AMD EPYC, Intel Xeon).", "search for sites and paths on the learned potential PET-MAD-S v1.6.0, corrected to the DFT points so far, 8 runs (81 atoms): 1,057 to 5,604 s each on 8 vCPUs (AMD EPYC).", "r²SCAN+rVV10 points that settle a minimum, and its search for lower states, in the DFT code, 5 runs (81 atoms): 125 to 414 s each on 16 vCPUs (AMD EPYC, Intel Xeon).", "r²SCAN+rVV10 points that settle a saddle, and its search for lower states, in the DFT code, 18 runs (81 atoms): 145 to 1,525 s each on 16 vCPUs (AMD EPYC).", "search for sites and paths on the learned potential PET-MAD-S v1.6.0, corrected to the DFT points so far, 42 runs (81 atoms): 1,304 to 19,923 s each on 16 vCPUs (AMD EPYC, Intel Xeon).", "search for sites between the caps, on the learned potential PET-MAD-S v1.6.0 (81 atoms): 121 s on 16 vCPUs (AMD EPYC).", "search for sites between the caps, on the learned potential PET-OMat-S v1.0.0 (81 atoms): 94 s on 16 vCPUs (AMD EPYC).", "r²SCAN+rVV10 single point of a clean slab, with the search for lower states, in the DFT code (80 atoms): 44 s on 16 vCPUs (AMD EPYC).", "r²SCAN+rVV10 states of a free atom in the DFT code (1 atoms): 43 s on 8 vCPUs (AMD EPYC).", "r²SCAN+rVV10 single point of a clean slab, for its band edges, in the DFT code (80 atoms): 6 s on one H200.", "r²SCAN+rVV10 points that settle a minimum, and its search for lower states, in the DFT code, 2 runs (81 atoms): 52 to 64 s each on one H100.", "rev-vdW-DF2 relaxation of a clean slab, 2 runs (80 atoms): 25 to 51 s each on 16 vCPUs (AMD EPYC).", "rev-vdW-DF2 points that settle a minimum, and its search for lower states, in the DFT code (81 atoms): 56 s on one H100.", "PBEsol relaxation of a clean slab, 2 runs (80 atoms): 16 to 35 s each on 16 vCPUs (AMD EPYC).", "PBEsol points that settle a minimum, and its search for lower states, in the DFT code (81 atoms): 67 s on one H100.", "r²SCAN+rVV10 single points for the adatom's vibrations in the DFT code, 3 runs (81 atoms): 186 to 228 s each on 16 vCPUs (AMD EPYC).", "rev-vdW-DF2 single point of a clean slab, with the search for lower states, in the DFT code (80 atoms): 38 s on 16 vCPUs (AMD EPYC).", "rev-vdW-DF2 states of a free atom in the DFT code (1 atoms): 30 s on 8 vCPUs (AMD EPYC).", "rev-vdW-DF2 points that settle a minimum, and its search for lower states, in the DFT code, 10 runs (81 atoms): 137 to 660 s each on 16 vCPUs (AMD EPYC, Intel Xeon).", "rev-vdW-DF2 points that settle a saddle, and its search for lower states, in the DFT code, 34 runs (81 atoms): 128 to 2,932 s each on 16 vCPUs (AMD EPYC, AMD EPYC 9755, Intel Xeon, Intel Xeon 6975P-C).", "rev-vdW-DF2 single points that steer the search in the DFT code, 96 runs (81 atoms): 29 to 355 s each on 16 vCPUs (AMD EPYC, AMD EPYC 9755, Intel Xeon, Intel Xeon 6975P-C, Intel Xeon Platinum 8259CL).", "PBEsol single point of a clean slab, with the search for lower states, in the DFT code (80 atoms): 31 s on 16 vCPUs (AMD EPYC).", "PBEsol states of a free atom in the DFT code (1 atoms): 14 s on 8 vCPUs (AMD EPYC).", "PBEsol points that settle a minimum, and its search for lower states, in the DFT code, 9 runs (81 atoms): 91 to 348 s each on 16 vCPUs (AMD EPYC, AMD EPYC 9755, Intel Xeon, Intel Xeon 6975P-C).", "PBEsol points that settle a saddle, and its search for lower states, in the DFT code, 42 runs (81 atoms): 67 to 1,893 s each on 16 vCPUs (AMD EPYC, AMD EPYC 9755, Intel Xeon, Intel Xeon 6975P-C, Intel Xeon Platinum 8259CL).", "PBEsol single points that steer the search in the DFT code, 104 runs (81 atoms): 26 to 272 s each on 16 vCPUs (AMD EPYC, AMD EPYC 9755, Intel Xeon, Intel Xeon 6975P-C, Intel Xeon Platinum 8488C).", "HSE06+D3(BJ) single point of a clean slab, with the search for lower states, in the DFT code (80 atoms): 23 s on one H200.", "HSE06+D3(BJ) states of a free atom in the DFT code (1 atoms): 48 s on 8 vCPUs (AMD EPYC).", "HSE06+D3(BJ) single point of a clean slab, for its band edges, in the DFT code (80 atoms): 9 s on one H200.", "HSE06+D3(BJ) single points, with the search for lower states, in the DFT code (81 atoms): 82 s on one H200."]}